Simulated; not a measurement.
{"formula": "Mg5Zn", "space_group": "Pmma", "property": "relaxed structure and formation energy", "method": {"name": "r²SCAN", "program": "dft", "known_error": "On alloys and other crystals with few anions or none in our tests, it missed measured formation enthalpies by 0.05 eV per atom and volumes by 1.5% on average. Its competing phases and elements may have used any of our builds. Put on one zero, their energies agreed within 0.13 meV per atom in nine of ten, but about one magnetic run in fifty ended in another state."}, "notes": ["A learned potential took the relaxation's first steps, and DFT finished it. No distortion of lower symmetry was looked for, except any that an order of spins or orbitals brings, so the crystal may be unstable against one.", "The hull is built from a list of measured and predicted phases of these elements, in the same method. Most of those were relaxed by a learned potential and then loosely by DFT, which in a few left the potential's cell as it was.", "The states at the Fermi level are averaged over about 0.1 eV.", "A label such as Mg1 counts that element's sites, in the structure's order.", "The formation energy is relative to hcp Mg and hcp Zn."], "structure": {"cell": {"a": 9.592, "b": 3.196, "c": 8.212}, "sites": [["Mg", "2a", 0, 0, 0], ["Mg", "2e", 0.25, 0, 0.4566], ["Mg", "2f", 0.25, 0.5, 0.1172], ["Mg", "4j", 0.0319, 0.5, 0.68], ["Zn", "2e", 0.25, 0, 0.8156]], "relaxed_in": "r²SCAN", "before_relaxation": {"source": "a calculated one from the Alexandria database", "space_group": "Pmma", "cell": {"a": 9.621, "b": 3.203, "c": 8.349}, "sites": [["Mg", "2a", 0, 0, 0], ["Mg", "2e", 0.25, 0, 0.4587], ["Mg", "2f", 0.25, 0.5, 0.1193], ["Mg", "4j", 0.0297, 0.5, 0.6795], ["Zn", "2e", 0.25, 0, 0.8156]]}}, "values": {"formation_energy_eV_per_atom": -0.015, "energy_above_hull_meV_per_atom": 26, "cohesive_energy_eV_per_atom": 1.69, "band_gap_eV": 0.0, "states_at_fermi_level_per_eV_per_atom": 0.35, "unenhanced_sommerfeld_coefficient_mJ_per_K2_per_mol_of_atoms": 0.83, "density_g_per_cm3": 2.47, "volume_Å3_per_atom": 20.98, "magnetic_order": "none", "dimensions_of_bonding": 3, "is_polar": false, "nearest_neighbours_Å": {"Mg–Zn": 2.84}, "neighbours": {"Mg1": "2 Zn at 2.84 Å and 10 Mg (4 at 3.04, 4 at 3.09 and 2 at 3.20 Å) [cuboctahedron]", "Mg2": "1 Zn at 2.95 Å and 12 Mg (2 at 3.20, 6 at 3.21 and 4 at 3.34 Å)", "Mg3": "2 Zn at 2.95 Å and 10 Mg at 3.04 to 3.21 Å [anticuboctahedron]", "Mg4": "2 Zn at 2.86 Å and 10 Mg at 3.02 to 3.34 Å [anticuboctahedron]", "Zn": "9 Mg (2 at 2.84, 4 at 2.86 and 3 at 2.95 Å) and 2 Zn at 3.20 Å"}, "lowest_mixture_of_other_formulas": [{"formula": "Mg", "share_of_atoms": 0.75}, {"formula": "MgZn2", "space_group": "P6_3/mmc", "share_of_atoms": 0.25, "formation_energy_eV_per_atom": -0.165, "structure_is_from": "the Materials Project"}], "energy_above_that_mixture_meV_per_atom": 26}, "notes_on_the_results": {"notes": ["Another structure of this formula, one from the Materials Project in space group P-62m, lies 17 meV per atom above the crystal.", "No moments survive from a start with parallel spins."]}, "run_times": {"relaxation_and_ground_state": ["The learned potential PET-MAD, first guess at the structure, which DFT may not use (12 atoms): 14 s on 4 vCPUs (AMD EPYC).", "r²SCAN single point, 3 runs (12 atoms): from 22 s (144 k-points, light settings) to 38 s (144 k-points, spin-polarised, light settings) on 4 vCPUs (Intel Xeon), summing to 85 s.", "r²SCAN single point (12 atoms, 352 k-points): 13 s on 16 vCPUs (Intel Xeon).", "r²SCAN relaxation, 2 runs (12 atoms, 5 steps): 10 s (162 k-points) and 17 s (352 k-points) on 16 vCPUs (Intel Xeon).", "r²SCAN single point with band energies (12 atoms, 192 k-points, bands at 179 k-points): 12 s on 16 vCPUs (Intel Xeon).", "Together these used 20 vCPU-minutes."]}}